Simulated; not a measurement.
{"step": "CH2CH* → CH2* + CH*", "face": "NiSi(010)", "about": "Part of a network of reactions for the thermal atomic layer deposition of NiSi on itself. The slab was cut from the crystal at rev-vdW-DF2's lattice (a = 5.156, b = 3.364, c = 5.600 Å), and is 6.7 Å thick, with its lowest 40% of atoms held and Ni and Si outermost. In rev-vdW-DF2 its surface energy is 16% above that of the lowest face that was tried, (111), at chemical potentials midway between those of the film's equilibria with its two neighbouring solids. In rev-vdW-DF2's tests of this slab with Cl, CO and an adatom, a finer k-mesh than the energies' moved an energy of adsorption by up to 0.01 eV (0.9%), a wider cell (where the site was the same) by 0.05 eV (3.9%), and more held layers by 0.03 eV (2.3%), where the percentages are of those energies' mean size. Large adsorbates in the wide cell also shift the top atoms sideways, by up to 0.5 Å, which those tests don't cover. ", "method": "Plane-wave PAW DFT in our DFT code. rev-vdW-DF2 made the structures and vibrations, from starts that learned potentials proposed, and r²SCAN+rVV10, optB88-vdW and RPBE are single points on those structures. optB88-vdW is close kin to rev-vdW-DF2, so their agreement shows little, and RPBE has no dispersion, so it binds large fragments too weakly. A star marks what is adsorbed. Each fragment is alone in its cell on a clean face, where a film that grows is crowded and rough. Energies are electronic, with no zero-point energy unless they say so. The slab is Ni40Si40, with its lowest 32 atoms held, in a cell of 1.16 nm² by 22.5 Å, with a dipole correction. Its k-mesh is 2×2 shifted for structures and 3×3 shifted for energies, which are extrapolated from a Gaussian smearing of 0.2 eV. Each energy had a search for lower electronic states. rev-vdW-DF2's also tested for a magnet, and the other methods have spin only where it found one. Wavenumbers are with the slab held still, so by the reduced mass the stretch of a bond to one of its atoms is too low, by up to about half where that atom is much the lighter. Reactants and products are each at their lowest found, and apart, from runs that aren't among those timed here. Atoms count as bonded within 1.22 times the sum of their covalent radii plus 0.1 Å, and hollows of different stacking aren't told apart.", "search": "The learned potential PET-MAD began 18 scans and 40 guesses with the bonds half made, and refined the lowest, which it also tried at 24 other places. Another learned potential climbed from 32 copies of the lowest tops. DFT tried 4 of the lowest paths, and a lower one may exist. Moves between sites and conformers are taken to be faster than the step. One calculator jumped between all these structures, which is the likely cause of any warning on its trajectory's energy.", "known_errors": ["Against 15 barriers of small molecules on Ru, Rh, Ir and NiAl, derived from measurements (three are those of functionals that match molecular beams, one of them RPBE), the mean absolute error was 0.41 eV (46% of the mean size) in rev-vdW-DF2, 0.50 (55%) in r²SCAN+rVV10, 0.35 (39%) in optB88-vdW and 0.16 (18%) in RPBE. On average rev-vdW-DF2 put the 7 from the gas 0.56 eV (77%) too low, the 5 splittings on the surface 0.29 eV (31%) too low and the 3 recombinations 0.28 eV (22%) too high. In rev-vdW-DF2, 29 differences between them of over 0.2 eV (0.87 on average) were 58% off, and 86% had the right sign. So rev-vdW-DF2 missed our pass mark (0.2 eV and 25%, with differences under 50% off and 85% right in sign). RPBE met it. Trends between faces are barely tested. No measured case had a halogen, a precursor or a large ligand, or was on Mo or a silicide.", "A random 162 steps were searched again on PET-MAD alone, about three times as hard and from another seed. In rev-vdW-DF2 its top was over 0.1 eV lower (about 14% of a typical barrier) in 24, and that much higher in 11. Only 10 of the lower ones were converged saddles that lead to the products, and those were at most 0.5 eV lower.", "As a test of the program alone, VASP made r²SCAN+rVV10 single points on the same structures for 1099 steps of smaller fragments without spin. Its barriers differed from our DFT code's by a mean 0.004 eV (0.6% of their mean size), and by at most 0.03."], "outcome": "The top is a saddle that was converged on DFT's forces, with a negative curvature along its mode. DFT relaxations from its two sides gave the structures before and after it. Those could stop at 0.05 eV/Å, so either may be a shelf and no true minimum.", "top_above_the_reactants_eV": {"rev-vdW-DF2": 1.42, "r²SCAN+rVV10": 1.41, "optB88-vdW": 1.38, "RPBE": 1.36, "range": "0.06 eV, 4% of their mean size (0.04 eV without RPBE)"}, "reaction_energy_eV": {"rev-vdW-DF2": -0.25, "r²SCAN+rVV10": -0.35, "optB88-vdW": -0.3, "RPBE": -0.27, "range": "0.10 eV, 34% of their mean size (0.10 eV without RPBE)", "signs": "agree"}, "rates": {"about": "By transition-state theory, at kT/h over the highest in free energy of the top and the two sides, with no tunnelling, diffusion or count of equivalent paths. Where two fragments meet, a constant is per site, and is to be multiplied by both coverages. The adsorbate's atoms vibrate harmonically on a rigid slab, with imaginary modes and those under 50 cm⁻¹ raised to that, which understates the entropy of what is loosely bound.", "°C": [200, 300, 400], "forward": {"rev-vdW-DF2_zero_point_change_to_the_top_eV": -0.06, "rev-vdW-DF2_prefactor_over_the_top_at_300_°C_per_s": "6.2e+12", "log10_rate_constant_per_s": {"rev-vdW-DF2": [-1.8, 0.8, 2.6], "r²SCAN+rVV10": [-1.7, 0.9, 2.7], "optB88-vdW": [-1.3, 1.2, 2.9], "RPBE": [-1.2, 1.3, 3.1], "range": [0.6, 0.5, 0.5], "range_without_RPBE": [0.5, 0.4, 0.3]}}, "backward": {"rev-vdW-DF2_zero_point_change_to_the_top_eV": 0.0, "rev-vdW-DF2_prefactor_over_the_top_at_300_°C_per_s": "5.7e+12", "log10_rate_constant_per_s": {"rev-vdW-DF2": [-5.1, -1.9, 0.3], "r²SCAN+rVV10": [-6.0, -2.7, -0.4], "optB88-vdW": [-5.2, -2.0, 0.2], "RPBE": [-4.7, -1.6, 0.5], "range": [1.3, 1.1, 0.9], "range_without_RPBE": [0.9, 0.8, 0.7]}}}, "in_rev-vdW-DF2": {"apart": {"CH2CH*": "C to 1 Ni and 2 Si; C to 1 Si", "CH2*": "C to 2 Si", "CH*": "C to 1 Ni and 2 Si"}, "along_the_path": {"before": {"eV_against_the_top_on_the_structures_mesh": -1.37, "parting_C1–C3_Å": 1.51, "bonded": "C to 1 Ni and 1 Si; C to 1 Si"}, "top": {"eV_against_the_top_on_the_structures_mesh": 0.0, "parting_C1–C3_Å": 2.09, "bonded": "C to 2 Ni and 1 Si; C to 1 Ni and 1 Si"}, "after": {"eV_against_the_top_on_the_structures_mesh": -0.09, "parting_C1–C3_Å": 2.52, "bonded": "C to 2 Ni and 1 Si; C to 1 Ni and 1 Si"}}, "at_the_top": {"bonds_to_the_slab_Å": {"C1–Si(s)": [1.85], "C1–Ni(s)": [1.9, 2.1], "C3–Si(s)": [1.92], "C3–Ni(s)": [2.16]}, "own_bonds_Å": {"C1–H2": 1.1, "C3–H4": 1.1, "C3–H5": 1.1}, "bader_charge_e": -1.66, "bader_charges_e": {"C1": -0.99, "H2": 0.06, "C3": -0.81, "H4": 0.05, "H5": 0.04}, "work_function_eV": {"clean": 5.01, "with_it": 4.66}, "d_band_centre_of_the_bonded_atoms_when_clean_eV": -1.77, "largest_move_of_a_slab_atom_Å": 1.44, "wavenumbers_cm-1": "216i 224 336 440 485 508 634 812 879 955 1000 1296 2944 2982 3003", "structure_Å": "C1 0.00 0.00 1.12; H2 -0.29 0.01 2.18; C3 1.22 1.69 1.19; H4 1.74 1.01 1.88; H5 0.74 2.48 1.80; Si(s) 0.81 -1.53 0.46; Ni(s) -1.43 -0.97 -0.09; Ni(s) -0.59 1.45 0.04; Si(s) 2.55 2.36 -0.02"}}, "notes_on_the_results": {"doubts": ["The top moves an atom of the slab by 1.44 Å, so it doesn't simply lie on the face as that was cut."]}, "run_times": ["a search for a fragment's poses with the learned potential PET-MAD (85 atoms): 173 s on 16 vCPUs (AMD EPYC).", "a search for a step's saddles with the learned potential PET-MAD (85 atoms): 1,091 s on 16 vCPUs (AMD EPYC).", "rev-vdW-DF2 search for a saddle and its ends in our DFT code, with the learned potential PET-MAD choosing the steps, 2 runs (85 atoms): 851 to 1,297 s each on 16 vCPUs (Intel Xeon).", "rev-vdW-DF2 relaxation of a slab in our DFT code (80 atoms): 40 s on 16 vCPUs (Intel Xeon).", "rev-vdW-DF2 single point on a slab in our DFT code, with a search for lower electronic states, 3 runs (80 to 85 atoms): 25 to 292 s each on 16 vCPUs (AMD EPYC, Intel Xeon).", "r²SCAN+rVV10 single point on a slab in our DFT code, with a search for lower electronic states, 2 runs (80 to 85 atoms): 243 to 272 s each on 16 vCPUs (Intel Xeon).", "optB88-vdW single point on a slab in our DFT code, with a search for lower electronic states, 2 runs (80 to 85 atoms): 48 to 84 s each on 16 vCPUs (Intel Xeon).", "RPBE single point on a slab in our DFT code, with a search for lower electronic states, 2 runs (80 to 85 atoms): 28 to 52 s each on 16 vCPUs (AMD EPYC).", "searches for saddles and their ends with a learned potential, and not DFT (85 atoms): 18 s on one shared H100.", "rev-vdW-DF2 force constants of an adsorbate by finite differences in our DFT code (85 atoms): 523 s on 16 vCPUs (Intel Xeon)."]}